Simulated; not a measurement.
{"series": "Permittivity and gap: Ruddlesden–Popper Caₙ₊₁TiₙO₃ₙ₊₁, stress-free", "what_changes": "n", "about": "These values are gathered from the members' own records, and the series may have further members that aren't given here. A pair of members is compared in the methods that have both. The methods disagree on it if two put it in opposite orders, each by more than any stated margin, and it's otherwise too close to tell if one is within that margin. Signs are counted likewise. A percentage is null where the mean size is within the margin. Agreement between methods doesn't show that they're right.", "quantities": [{"quantity": "1000 over the mean static permittivity", "methods_and_checks": [{"for": ["1", "2", "3", "4"], "about": "DFT in VASP at 0 K, in small ordered cells, from structures that the learned potential PET-MAD proposed. Each functional has its own relaxations. A ferroelectric cell's permittivity is that of one frozen domain. So a dopant or strain that makes it more polar can lower it here, and yet raise it at room temperature, by bringing the Curie point nearer. No such permittivity has a check against measurements. Of the checks against measurements that bear on such cells, r²SCAN+rVV10 passed 2 and missed 2, as the members' records say."}, {"for": ["∞, the perovskite"], "about": "DFT in VASP at 0 K, in small ordered cells, from structures that the learned potential PET-MAD proposed. Each functional has its own relaxations. A ferroelectric cell's permittivity is that of one frozen domain. So a dopant or strain that makes it more polar can lower it here, and yet raise it at room temperature, by bringing the Curie point nearer. No such permittivity has a check against measurements. Of the checks against measurements that bear on such cells, r²SCAN+rVV10 passed 2 and missed 2, as the members' records say. Undoped CaTiO₃'s permittivity in r²SCAN+rVV10 is about 290 to 590 along its axes, against a measured 170 at room temperature (quoted by Železný and others)."}], "members": [{"member": "1", "r²SCAN+rVV10": 18.2, "PBEsol": 15.7, "LDA": 20.7}, {"member": "2", "note": "By formal charges, its ions' shifts give a polarisation in µC/cm² of 11.2 in r²SCAN+rVV10, 14.5 in PBEsol and 12.8 in the LDA. Its own record lists a doubt.", "r²SCAN+rVV10": 14.0, "PBEsol": 14.4, "LDA": 17.1}, {"member": "3", "note": "Its own record lists a doubt.", "r²SCAN+rVV10": 8.2, "PBEsol": 6.2, "LDA": 12.3}, {"member": "4", "note": "By formal charges, its ions' shifts give a polarisation in µC/cm² of 6.2 in r²SCAN+rVV10, 7.1 in PBEsol and 7 in the LDA. Its own record lists a doubt.", "r²SCAN+rVV10": 5.8, "PBEsol": 3.3, "LDA": 10.1}, {"member": "∞, the perovskite", "note": "In PBEsol a direction is too flat to resolve, so the value may be as low as 0. Its own record lists a doubt.", "r²SCAN+rVV10": 2.0, "PBEsol": 0.2, "LDA": 5.2}], "agreement": {"margin": 0.4, "all methods": {"on_each_member's_sign": {"agree": 4, "disagree": 0, "too_close_to_tell": 1}, "on_each_pair's_order": {"agree": 10, "disagree": 0}}, "PBEsol against r²SCAN+rVV10": {"on_each_member's_sign": {"agree": 4, "disagree": 0, "too_close_to_tell": 1}, "on_each_pair's_order": {"agree": 10, "disagree": 0}, "mean_difference": -1.68, "mean_absolute_difference_as_percent_of_the_mean_size": 19.1, "mean_absolute_difference_in_changes_between_members_as_percent_of_their_mean_size": 16.0}, "LDA against r²SCAN+rVV10": {"on_each_member's_sign": {"agree": 5, "disagree": 0}, "on_each_pair's_order": {"agree": 10, "disagree": 0}, "mean_difference": 3.44, "mean_absolute_difference_as_percent_of_the_mean_size": 35.7, "mean_absolute_difference_in_changes_between_members_as_percent_of_their_mean_size": 11.3}}}, {"quantity": "the permittivity between fields of ±1 MV/cm along the most polarisable axis", "methods_and_checks": ["DFT in VASP at 0 K, in small ordered cells, from structures that the learned potential PET-MAD proposed. Each functional has its own relaxations. Of the checks against measurements that bear on such cells, r²SCAN+rVV10 passed none and missed 1, as the members' records say."], "members": [{"member": "1", "r²SCAN+rVV10": 70.3, "PBEsol": 80.8, "LDA": 61.8}, {"member": "2", "note": "Its own record lists a doubt.", "r²SCAN+rVV10": 94.3, "PBEsol": 101.0, "LDA": 76.1}, {"member": "3", "note": "Its own record lists a doubt.", "r²SCAN+rVV10": 123.0, "PBEsol": 132.0, "LDA": 95.5}, {"member": "4", "note": "Its own record lists a doubt.", "r²SCAN+rVV10": 136.0, "PBEsol": 149.0, "LDA": 107.0}, {"member": "∞, the perovskite", "note": "Its own record lists a doubt.", "r²SCAN+rVV10": 191.0, "PBEsol": 208.0, "LDA": 149.0}], "agreement": {"margin": 4.5, "all methods": {"on_each_member's_sign": {"agree": 5, "disagree": 0}, "on_each_pair's_order": {"agree": 10, "disagree": 0}}, "PBEsol against r²SCAN+rVV10": {"on_each_member's_sign": {"agree": 5, "disagree": 0}, "on_each_pair's_order": {"agree": 10, "disagree": 0}, "mean_difference": 11.2, "mean_absolute_difference_as_percent_of_the_mean_size": 9.1, "mean_absolute_difference_in_changes_between_members_as_percent_of_their_mean_size": 8.7}, "LDA against r²SCAN+rVV10": {"on_each_member's_sign": {"agree": 5, "disagree": 0}, "on_each_pair's_order": {"agree": 10, "disagree": 0}, "mean_difference": -25.0, "mean_absolute_difference_as_percent_of_the_mean_size": 20.4, "mean_absolute_difference_in_changes_between_members_as_percent_of_their_mean_size": 27.5}}}, {"quantity": "the gap, in eV", "methods_and_checks": ["DFT in VASP at 0 K, in small ordered cells, from structures that the learned potential PET-MAD proposed. Each functional has its own relaxations, but for the hybrids and any G₀W₀, which are on the r²SCAN+rVV10 structures. Of the checks against measurements that bear on such cells, HSE06 passed 1 and missed none, as the members' records say."], "members": [{"member": "1", "r²SCAN+rVV10": 2.84, "PBEsol": 2.4, "LDA": 2.4, "HSE06": 4.02, "dielectric-dependent hybrid": 4.27}, {"member": "2", "note": "Its own record lists a doubt.", "r²SCAN+rVV10": 2.92, "PBEsol": 2.56, "LDA": 2.55, "HSE06": 4.11, "dielectric-dependent hybrid": 4.23}, {"member": "3", "note": "Its own record lists a doubt.", "r²SCAN+rVV10": 2.85, "PBEsol": 2.5, "LDA": 2.48, "HSE06": 4.03, "dielectric-dependent hybrid": 4.08}, {"member": "4", "note": "Its own record lists a doubt.", "r²SCAN+rVV10": 2.85, "PBEsol": 2.49, "LDA": 2.44, "HSE06": 4.01, "dielectric-dependent hybrid": 4.02}, {"member": "∞, the perovskite", "note": "Its own record lists a doubt.", "r²SCAN+rVV10": 2.84, "PBEsol": 2.43, "LDA": 2.42, "HSE06": 3.97, "dielectric-dependent hybrid": 3.86}], "agreement": {"margin": 0.02, "all methods": {"on_each_member's_sign": {"agree": 5, "disagree": 0}, "on_each_pair's_order": {"agree": 3, "disagree": 4, "too_close_to_tell": 3}}, "PBEsol against r²SCAN+rVV10": {"on_each_member's_sign": {"agree": 5, "disagree": 0}, "on_each_pair's_order": {"agree": 4, "disagree": 0, "too_close_to_tell": 6}, "mean_difference": -0.384, "mean_absolute_difference_as_percent_of_the_mean_size": 13.4, "mean_absolute_difference_in_changes_between_members_as_percent_of_their_mean_size": 135.3}, "LDA against r²SCAN+rVV10": {"on_each_member's_sign": {"agree": 5, "disagree": 0}, "on_each_pair's_order": {"agree": 4, "disagree": 0, "too_close_to_tell": 6}, "mean_difference": -0.402, "mean_absolute_difference_as_percent_of_the_mean_size": 14.1, "mean_absolute_difference_in_changes_between_members_as_percent_of_their_mean_size": 111.8}, "HSE06 against r²SCAN+rVV10": {"on_each_member's_sign": {"agree": 5, "disagree": 0}, "on_each_pair's_order": {"agree": 4, "disagree": 0, "too_close_to_tell": 6}, "mean_difference": 1.17, "mean_absolute_difference_as_percent_of_the_mean_size": 40.8, "mean_absolute_difference_in_changes_between_members_as_percent_of_their_mean_size": 82.4}, "dielectric-dependent hybrid against r²SCAN+rVV10": {"on_each_member's_sign": {"agree": 5, "disagree": 0}, "on_each_pair's_order": {"agree": 3, "disagree": 1, "too_close_to_tell": 6}, "mean_difference": 1.23, "mean_absolute_difference_as_percent_of_the_mean_size": 43.1, "mean_absolute_difference_in_changes_between_members_as_percent_of_their_mean_size": 564.7}}}]}